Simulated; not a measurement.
{"formula": "Ca12Al14O33", "space_group": "I-4", "property": "the optical frequencies, with the atoms that move in each", "method": {"name": "lattice dynamics at Γ, starting from the crystal as relaxed in r²SCAN", "program": "our DFT code", "run_in": "r²SCAN", "as_run": ["Our DFT code calculated the vibrations at Γ by perturbation theory in r²SCAN, for the relaxed crystal."], "in_general": "The harmonic frequencies at the zone centre of the primitive cell are calculated in the ground state's own method and magnetic order, for a metal or an insulator. They leave out the longitudinal shift, anharmonicity and the rest of the zone, so they can't show that a crystal is stable. Against 15 or more crystals' measurements, r²SCAN's and HSE06's highest frequency was typically 2 or 3% off, more if soft. Our DFT code gives the force constants, or VASP the forces on displaced atoms, from which our own scripts take them. The scripts impose the crystal's symmetry and the acoustic sum rule, and find the modes.", "caveats": ["The real crystal has an extra oxide ion in a sixth of its cages, at random. This is an ordered model of it."]}, "notes": ["Our DFT code calculated the vibrations at Γ by perturbation theory in r²SCAN, for the relaxed crystal."], "values": {"lowest_optical_vibration_at_Γ_in_cm⁻¹": 38, "highest_vibration_at_Γ_without_the_longitudinal_shift_in_cm⁻¹": 933}, "structure": {"cell": {"a": 12.002, "c": 11.903}, "sites": [["Ca", "4e", 0, 0, 0.3213], ["Ca", "4f", 0, 0.5, 0.5144], ["Ca", "8g", 0.1113, 0.2468, 0.1227], ["Ca", "8g", 0.1352, 0.7543, 0.6232], ["Al", "2a", 0, 0, 0], ["Al", "2c", 0, 0.5, 0.25], ["Al", "8g", 0.0165, 0.7692, 0.8567], ["Al", "8g", 0.0181, 0.7304, 0.3925], ["Al", "8g", 0.1259, 0.2504, 0.6256], ["O", "2b", 0, 0, 0.5], ["O", "8g", 0.0353, 0.192, 0.7232], ["O", "8g", 0.0373, 0.308, 0.5249], ["O", "8g", 0.058, 0.5972, 0.3411], ["O", "8g", 0.0594, 0.8932, 0.9207], ["O", "8g", 0.0675, 0.3181, 0.9364], ["O", "8g", 0.0691, 0.1938, 0.3068], ["O", "8g", 0.1473, 0.7114, 0.816], ["O", "8g", 0.1534, 0.7797, 0.4273]], "relaxed_in": "r²SCAN", "starting_structure": "a calculated one from the Alexandria database"}, "notes_on_the_results": {"notes": ["Optical vibrations at Γ in cm⁻¹, each with the element that has the largest share of its kinetic energy: 38 (×2, 74% O), 71 (71% Ca), 75 (×2, 77% O), 102 (47% O), 123 (×2, 53% O), 136 (×2, 51% Ca), 137 (54% O), 142 (49% Ca), 146 (68% Ca), 153 (×2, 43% O), 156 (57% Ca), 156 (46% Ca), 159 (×2, 63% Ca), 160 (44% O), 162 (49% Ca), 170 (×2, 75% Ca), 170 (68% Ca), 176 (45% Ca), 178 (×2, 47% Ca), 181 (57% Ca), 182 (48% Ca), 185 (59% Ca), 186 (×2, 47% Ca), 187 (73% Ca), 190 (45% Ca), 194 (×2, 56% Ca), 206 (×2, 68% Ca), 210 (53% O), 211 (55% O), 216 (×2, 47% O), 220 (49% Ca), 226 (×2, 51% O), 235 (47% O), 238 (×2, 48% O), 239 (50% O), 241 (70% O), 247 (65% Ca), 250 (69% O), 252 (48% O), 253 (×2, 53% Ca), 263 (×2, 58% O), 263 (67% Ca), 264 (48% Ca), 267 (×2, 60% Ca), 270 (56% O), 272 (63% O), 274 (×2, 59% O), 275 (62% O), 280 (65% O), 283 (×2, 58% O), 285 (43% O), 294 (×2, 57% O), 295 (59% O), 299 (68% O), 306 (72% O), 309 (×2, 64% O), 313 (76% O), 316 (79% O), 319 (×2, 68% O), 326 (81% O), 337 (87% O), 340 (×2, 54% O), 346 (70% O), 348 (47% O), 350 (×2, 47% O), 353 (48% O), 360 (×2, 54% O), 363 (68% O), 380 (68% O), 384 (×2, 75% O), 390 (77% O), 391 (80% O), 401 (×2, 62% O), 405 (80% O), 411 (66% O), 411 (75% O), 413 (×2, 76% O), 418 (72% O), 420 (×2, 76% O), 423 (76% O), 435 (76% O), 441 (×2, 78% O), 442 (75% O), 442 (80% O), 449 (61% O), 457 (×2, 60% O), 508 (×2, 58% O), 515 (63% O), 519 (69% O), 520 (63% O), 543 (61% O), 561 (69% O), 574 (×2, 61% O), 576 (62% O), 579 (55% Al), 589 (×2, 51% Al), 596 (64% O), 608 (×2, 65% Al), 610 (56% Al), 621 (58% Al), 621 (×2, 68% Al), 632 (67% Al), 636 (71% Al), 644 (57% Al), 653 (×2, 63% Al), 773 (71% O), 782 (×2, 58% O), 784 (58% O), 816 (61% O), 816 (×2, 66% O), 821 (75% O), 825 (×2, 71% O), 826 (74% O), 838 (×2, 74% O), 846 (73% O), 854 (72% O), 855 (60% O), 856 (×2, 73% O), 857 (67% O), 879 (79% O), 887 (83% O), 888 (×2, 77% O), 888 (85% O), 895 (85% O), 900 (×2, 81% O), 918 (81% O), 920 (76% O), 930 (×2, 75% O), 933 (74% O). In a polar crystal these are the transverse frequencies.", "Each element's frequency in cm⁻¹, if one of its atoms moved in every primitive cell, all in step, with the other atoms held, as a root mean square over sites and directions: Ca 235, Al 549 and O 525. The root mean square of all the frequencies at Γ, with the three acoustic ones as zero, is 486 cm⁻¹."]}, "run_times": {"this_calculation": ["Our DFT code, r²SCAN DFPT Γ-point phonons with their ground state (59 atoms, 3×3×3 k-mesh): 4.7 min on 16 vCPUs (AMD EPYC)."]}}